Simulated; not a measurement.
{"step": "C2H2* → CHC* + H*", "face": "Ir(111)", "about": "Part of a network of reactions for the thermal atomic layer deposition of Ir on itself. The slab was cut from the crystal at rev-vdW-DF2's lattice (a = 3.859 Å), and is 11.1 Å thick, with its lowest 67% of atoms held. In rev-vdW-DF2's tests of this slab with Cl, CO and an adatom, a finer k-mesh than the energies' moved an energy of adsorption by up to 0.02 eV (1.0%), a wider cell (where the site was the same) by 0.05 eV (2.3%), and more held layers by 0.06 eV (2.9%), where the percentages are of those energies' mean size.", "method": "Plane-wave PAW DFT in our DFT code. rev-vdW-DF2 made the structures and vibrations, from starts that learned potentials proposed, and r²SCAN+rVV10, optB88-vdW and RPBE are single points on those structures. optB88-vdW is close kin to rev-vdW-DF2, so their agreement shows little, and RPBE has no dispersion, so it binds large fragments too weakly. A star marks what is adsorbed. Each fragment is alone in its cell on a clean face, where a film that grows is crowded and rough. Energies are electronic, with no zero-point energy unless they say so. The slab is Ir96, with its lowest 64 atoms held, in a cell of 1.03 nm² by 27.5 Å, with a dipole correction. Its k-mesh is 2×2 shifted for structures and 3×3 shifted for energies, which are extrapolated from a Gaussian smearing of 0.2 eV. Each energy had a search for lower electronic states. rev-vdW-DF2's also tested for a magnet, and the other methods have spin only where it found one. Wavenumbers are with the slab held still, so by the reduced mass the stretch of a bond to one of its atoms is too low, by up to about half where that atom is much the lighter. Reactants and products are each at their lowest found, and apart, from runs that aren't among those timed here. Free molecules and solids were relaxed in rev-vdW-DF2 too, in cells and meshes of their own, and each method has one cutoff for them and the slab. Atoms count as bonded within 1.22 times the sum of their covalent radii plus 0.1 Å, and hollows of different stacking aren't told apart.", "search": "The learned potential PET-MAD began 18 scans and 40 guesses with the bonds half made, and refined the lowest, which it also tried at 24 other places. DFT tried 3 of the lowest paths, and a lower one may exist. Moves between sites and conformers are taken to be faster than the step. One calculator jumped between all these structures, which is the likely cause of any warning on its trajectory's energy.", "known_errors": ["Against 15 barriers of small molecules on Ru, Rh, Ir and NiAl, derived from measurements (three are those of functionals that match molecular beams, one of them RPBE), the mean absolute error was 0.41 eV (46% of the mean size) in rev-vdW-DF2, 0.50 (55%) in r²SCAN+rVV10, 0.35 (39%) in optB88-vdW and 0.16 (18%) in RPBE. On average rev-vdW-DF2 put the 7 from the gas 0.56 eV (77%) too low, the 5 splittings on the surface 0.29 eV (31%) too low and the 3 recombinations 0.28 eV (22%) too high. In rev-vdW-DF2, 29 differences between them of over 0.2 eV (0.87 on average) were 58% off, and 86% had the right sign. So rev-vdW-DF2 missed our pass mark (0.2 eV and 25%, with differences under 50% off and 85% right in sign). RPBE met it. Trends between faces are barely tested. No measured case had a halogen, a precursor or a large ligand, or was on Mo or a silicide.", "A random 162 steps were searched again on PET-MAD alone, about three times as hard and from another seed. In rev-vdW-DF2 its top was over 0.1 eV lower (about 14% of a typical barrier) in 24, and that much higher in 11. Only 10 of the lower ones were converged saddles that lead to the products, and those were at most 0.5 eV lower.", "As a test of the program alone, VASP made r²SCAN+rVV10 single points on the same structures for 1099 steps of smaller fragments without spin. Its barriers differed from our DFT code's by a mean 0.004 eV (0.6% of their mean size), and by at most 0.03."], "outcome": "The top is a saddle that was converged on DFT's forces, with a negative curvature along its mode. DFT relaxations from its two sides gave the structures before and after it. Those could stop at 0.05 eV/Å, so either may be a shelf and no true minimum.", "top_above_the_reactants_eV": {"rev-vdW-DF2": 1.34, "r²SCAN+rVV10": 1.27, "optB88-vdW": 1.44, "RPBE": 1.41, "range": "0.17 eV, 12% of their mean size (0.17 eV without RPBE)"}, "top_above_the_free_molecule_eV": {"rev-vdW-DF2": -1.72, "r²SCAN+rVV10": -2.11, "optB88-vdW": -1.45, "RPBE": -0.9, "range": "1.21 eV, 78% of their mean size (0.66 eV without RPBE)", "signs": "agree"}, "reaction_energy_eV": {"rev-vdW-DF2": 0.56, "r²SCAN+rVV10": 0.46, "optB88-vdW": 0.61, "RPBE": 0.61, "range": "0.15 eV, 27% of their mean size (0.15 eV without RPBE)", "signs": "agree"}, "rates": {"about": "By transition-state theory, at kT/h over the highest in free energy of the top and the two sides, with no tunnelling, diffusion or count of equivalent paths. Where two fragments meet, a constant is per site, and is to be multiplied by both coverages. The adsorbate's atoms vibrate harmonically on a rigid slab, with imaginary modes and those under 50 cm⁻¹ raised to that, which understates the entropy of what is loosely bound.", "°C": [200, 300, 400], "forward": {"rev-vdW-DF2_zero_point_change_to_the_top_eV": -0.17, "rev-vdW-DF2_prefactor_over_the_top_at_300_°C_per_s": "2.1e+13", "log10_rate_constant_per_s": {"rev-vdW-DF2": [0.8, 3.1, 4.7], "r²SCAN+rVV10": [1.5, 3.6, 5.2], "optB88-vdW": [-0.3, 2.2, 3.9], "RPBE": [0.0, 2.4, 4.1], "range": [1.8, 1.4, 1.3], "range_without_RPBE": [1.8, 1.4, 1.3]}}, "backward": {"rev-vdW-DF2_zero_point_change_to_the_top_eV": -0.04, "rev-vdW-DF2_prefactor_over_the_top_at_300_°C_per_s": "7.1e+12", "log10_rate_constant_per_s": {"rev-vdW-DF2": [5.0, 6.4, 7.4], "r²SCAN+rVV10": [4.5, 6.0, 7.1], "optB88-vdW": [4.4, 5.9, 7.0], "RPBE": [4.7, 6.1, 7.1], "range": [0.6, 0.5, 0.4], "range_without_RPBE": [0.6, 0.5, 0.4]}}, "from_the_gas": {"about": "Of an ideal gas that is trapped at every collision, and then either leaves or takes this step, on 15 sites a nm².", "collisions_per_site_and_s_at_10_Pa": [16000.0, 14000.0, 13000.0], "log10_chance_per_collision": {"rev-vdW-DF2": [0.0, 0.0, 0.0], "r²SCAN+rVV10": [0.0, 0.0, 0.0], "optB88-vdW": [0.0, 0.0, 0.0], "RPBE": [0.0, 0.0, 0.0], "range": [0.0, 0.0, 0.0], "range_without_RPBE": [0.0, 0.0, 0.0]}}}, "in_rev-vdW-DF2": {"apart": {"C2H2*": "C to 2 Ir (×2)", "CHC*": "C to 3 Ir; C to 2 Ir", "H*": "H to 1 Ir"}, "along_the_path": {"before": {"eV_against_the_top_on_the_structures_mesh": -0.91, "parting_C3–H4_Å": 1.1, "bonded": "C to 3 Ir (×2)"}, "top": {"eV_against_the_top_on_the_structures_mesh": 0.0, "parting_C3–H4_Å": 1.48, "bonded": "C to 2 Ir; C to 3 Ir; H to 1 Ir"}, "after": {"eV_against_the_top_on_the_structures_mesh": -0.55, "parting_C3–H4_Å": 2.75, "bonded": "C to 2 Ir; C to 3 Ir; H to 2 Ir"}}, "at_the_top": {"bonds_to_the_slab_Å": {"C1–Ir(s)": [2.15, 2.16], "C3–Ir(s)": [1.93, 2.13, 2.13], "H4–Ir(s)": [1.7]}, "own_bonds_Å": {"C1–H2": 1.09, "C1–C3": 1.36}, "bader_charge_e": -0.36, "bader_charges_e": {"C1": -0.19, "H2": 0.14, "C3": -0.38, "H4": 0.07}, "work_function_eV": {"clean": 5.75, "with_it": 5.18}, "d_band_centre_of_the_bonded_atoms_when_clean_eV": -2.13, "largest_move_of_a_slab_atom_Å": 0.24, "wavenumbers_cm-1": "934i 193 289 337 403 463 528 727 878 1432 1839 3143", "structure_Å": "C1 0.00 0.00 1.73; H2 0.00 0.54 2.67; C3 0.00 -1.29 1.32; H4 0.02 -2.66 1.86; Ir(s) -1.42 -0.24 0.13; Ir(s) 1.42 -0.25 0.12; Ir(s) 0.01 -2.85 0.17"}}, "notes": ["No barrier was sought between the gas and its adsorbed state."], "run_times": ["a search for a fragment's poses with the learned potential PET-MAD (100 atoms): 113 s on 16 vCPUs (AMD EPYC).", "a search for a step's saddles with the learned potential PET-MAD (100 atoms): 632 s on 16 vCPUs (AMD EPYC).", "rev-vdW-DF2 search for a saddle and its ends in our DFT code, with the learned potential PET-MAD choosing the steps (100 atoms): 908 s on 16 vCPUs (AMD EPYC).", "rev-vdW-DF2 relaxation of a slab in our DFT code (96 atoms): 58 s on 16 vCPUs (AMD EPYC).", "rev-vdW-DF2 single point on a slab in our DFT code, with a search for lower electronic states, 3 runs (96 to 100 atoms): 30 to 457 s each on 16 vCPUs (AMD EPYC).", "r²SCAN+rVV10 single point on a slab in our DFT code, with a search for lower electronic states, 2 runs (96 to 100 atoms): 180 to 206 s each on 16 vCPUs (AMD EPYC).", "optB88-vdW single point on a slab in our DFT code, with a search for lower electronic states, 2 runs (96 to 100 atoms): 52 to 70 s each on 16 vCPUs (AMD EPYC).", "RPBE single point on a slab in our DFT code, with a search for lower electronic states, 2 runs (96 to 100 atoms): 39 to 64 s each on 16 vCPUs (AMD EPYC).", "rev-vdW-DF2 force constants of an adsorbate by finite differences in our DFT code (100 atoms): 633 s on 16 vCPUs (AMD EPYC)."]}